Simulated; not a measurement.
{"step": "Ta((CH3)3CN)N* → TaN* + (CH3)3CN*", "face": "ε-TaN(10-11)", "about": "Part of a network of reactions for the thermal atomic layer deposition of TaN on itself. The slab was cut from the crystal at rev-vdW-DF2's lattice (a = 5.210, c = 2.913 Å), and is 9.2 Å thick, with its lowest 58% of atoms held and N outermost. In rev-vdW-DF2 it had the lowest surface energy of 12 endings with the film's own formula, of 4 low-index faces that aren't polar, each in its smallest cell. In rev-vdW-DF2's tests of this slab with Cl, CO and an adatom, a finer k-mesh than the energies' moved an energy of adsorption by up to 0.02 eV (0.7%), a wider cell (where the site was the same) by 0.006 eV (0.3%), and more held layers by 0.03 eV (1.1%), where the percentages are of those energies' mean size. Vibrations are taken on a rigid slab, so by the reduced mass the stretch of a bond to one of its N, other than H's, can be a quarter or more too low. The film is taken to be this form of the crystal, though it may grow in another, or be amorphous.", "method": "Plane-wave PAW DFT in our DFT code. rev-vdW-DF2 made the structures and vibrations, from starts that learned potentials proposed, and r²SCAN+rVV10, optB88-vdW and RPBE are single points on those structures. optB88-vdW is close kin to rev-vdW-DF2, so their agreement shows little, and RPBE has no dispersion, so it binds large fragments too weakly. A star marks what is adsorbed. Each fragment is alone in its cell on a clean face, where a film that grows is crowded and rough. Energies are electronic, with no zero-point energy unless they say so. The slab is Ta48N48, with its lowest 56 atoms held, in a cell of 1.12 nm² by 27.5 Å, with a dipole correction. Its k-mesh is 2×2 shifted for structures and 3×3 shifted for energies, which are extrapolated from a Gaussian smearing of 0.2 eV. Each energy had a search for lower electronic states. rev-vdW-DF2's also tested for a magnet, and the other methods have spin only where it found one. Wavenumbers are with the slab held still, so by the reduced mass the stretch of a bond to one of its atoms is too low, by up to about half where that atom is much the lighter. Reactants and products are each at their lowest found, and apart, from runs that aren't among those timed here. Atoms count as bonded within 1.22 times the sum of their covalent radii plus 0.1 Å, and hollows of different stacking aren't told apart.", "search": "The learned potential PET-MAD began 18 scans and 40 guesses with the bonds half made, and refined the lowest, which it also tried at 24 other places. Another learned potential climbed from 32 copies of the lowest tops. DFT tried 2 of the lowest paths, and a lower one may exist. Moves between sites and conformers are taken to be faster than the step. One calculator jumped between all these structures, which is the likely cause of any warning on its trajectory's energy.", "known_errors": ["Against 15 barriers of small molecules on Ru, Rh, Ir and NiAl, derived from measurements (three are those of functionals that match molecular beams, one of them RPBE), the mean absolute error was 0.41 eV (46% of the mean size) in rev-vdW-DF2, 0.50 (55%) in r²SCAN+rVV10, 0.35 (39%) in optB88-vdW and 0.16 (18%) in RPBE. On average rev-vdW-DF2 put the 7 from the gas 0.56 eV (77%) too low, the 5 splittings on the surface 0.29 eV (31%) too low and the 3 recombinations 0.28 eV (22%) too high. In rev-vdW-DF2, 29 differences between them of over 0.2 eV (0.87 on average) were 58% off, and 86% had the right sign. So rev-vdW-DF2 missed our pass mark (0.2 eV and 25%, with differences under 50% off and 85% right in sign). RPBE met it. Trends between faces are barely tested. No measured case had a halogen, a precursor or a large ligand, or was on Mo or a silicide.", "In all 26 whole reactions that were checked against tabulated enthalpies (of metal halides, carbonyls and RuO₄), all four methods put the way from the gaseous precursor to the film too far uphill, by a mean 1.6 to 1.9 eV a molecule (47% to 57% of the mean size). Their spread doesn't show this error, and how it's shared among the steps is unknown.", "A random 162 steps were searched again on PET-MAD alone, about three times as hard and from another seed. In rev-vdW-DF2 its top was over 0.1 eV lower (about 14% of a typical barrier) in 24, and that much higher in 11. Only 10 of the lower ones were converged saddles that lead to the products, and those were at most 0.5 eV lower.", "As a test of the program alone, VASP made r²SCAN+rVV10 single points on the same structures for 1099 steps of smaller fragments without spin. Its barriers differed from our DFT code's by a mean 0.004 eV (0.6% of their mean size), and by at most 0.03."], "outcome": "On the lowest proposed path DFT found no saddle, and its products relaxed straight back to the reactants. The path may rise further, so the barrier is a lower bound for it. The top is no stationary point: DFT relaxed it with its reacting coordinates held where PET-MAD's path was highest, and with springs on any other bond within the adsorbate that was about to part.", "top_above_the_reactants_eV": {"rev-vdW-DF2": 1.17, "r²SCAN+rVV10": 1.31, "optB88-vdW": 1.16, "RPBE": 1.54, "range": "0.38 eV, 29% of their mean size (0.15 eV without RPBE)"}, "reaction_energy_eV": {"rev-vdW-DF2": -0.11, "r²SCAN+rVV10": -0.18, "optB88-vdW": -0.24, "RPBE": -0.03, "range": "0.21 eV, 150% of their mean size (0.13 eV without RPBE)", "signs": "too near zero to tell"}, "rates": {"about": "By transition-state theory, at kT/h over the highest in free energy of the top and the two sides, with no tunnelling, diffusion or count of equivalent paths. Where two fragments meet, a constant is per site, and is to be multiplied by both coverages. The adsorbate's atoms vibrate harmonically on a rigid slab, with imaginary modes and those under 50 cm⁻¹ raised to that, which understates the entropy of what is loosely bound.", "°C": [200, 300, 400], "forward": {"rev-vdW-DF2_zero_point_change_to_the_top_eV": -0.02, "rev-vdW-DF2_prefactor_over_the_top_at_300_°C_per_s": "1.1e+12", "log10_rate_constant_per_s": {"rev-vdW-DF2": [-0.3, 1.9, 3.4], "r²SCAN+rVV10": [-1.7, 0.7, 2.4], "optB88-vdW": [-0.1, 2.0, 3.5], "RPBE": [-4.2, -1.4, 0.6], "range": [4.1, 3.4, 2.9], "range_without_RPBE": [1.6, 1.3, 1.1]}}, "backward": {"rev-vdW-DF2_zero_point_change_to_the_top_eV": -0.02, "rev-vdW-DF2_prefactor_over_the_top_at_300_°C_per_s": "7.3e+11", "log10_rate_constant_per_s": {"rev-vdW-DF2": [-1.6, 0.7, 2.4], "r²SCAN+rVV10": [-3.7, -1.0, 0.9], "optB88-vdW": [-2.8, -0.3, 1.5], "RPBE": [-4.6, -1.8, 0.3], "range": [3.0, 2.5, 2.1], "range_without_RPBE": [2.1, 1.7, 1.5]}}}, "in_rev-vdW-DF2": {"apart": {"Ta((CH3)3CN)N*": "Ta to 2 N and 4 Ta; N to 1 Ta; N to 2 Ta", "TaN*": "Ta to 1 N and 4 Ta; N to 2 Ta", "(CH3)3CN*": "N to 3 Ta"}, "along_the_path": {"before": {"eV_against_the_top_on_the_structures_mesh": -1.15, "parting_Ta1–N15_Å": 2.04, "bonded": "Ta to 2 N and 4 Ta; N to 1 Ta; N to 2 Ta"}, "top": {"eV_against_the_top_on_the_structures_mesh": 0.0, "parting_Ta1–N15_Å": 3.64, "bonded": "Ta to 2 N and 4 Ta; N to 2 Ta (×2)"}}, "at_the_top": {"bonds_to_the_slab_Å": {"Ta1–N(s)": [2.0, 2.09], "Ta1–Ta(s)": [2.67, 3.06, 3.26, 3.3], "N15–Ta(s)": [2.07, 2.12], "N16–Ta(s)": [2.09, 2.19]}, "own_bonds_Å": {"C2–C6": 1.54, "C6–C7": 1.54, "C6–C11": 1.54, "C6–N15": 1.47, "Ta1–N16": 1.92}, "bader_charge_e": -0.91, "bader_charges_e": {"Ta1": 1.52, "C2": 0.01, "C6": 0.38, "C7": 0.01, "C11": 0.01, "N15": -1.29, "N16": -1.43}, "work_function_eV": {"clean": 4.28, "with_it": 3.47}, "d_band_centre_of_the_bonded_atoms_when_clean_eV": 0.94, "largest_move_of_a_slab_atom_Å": 0.22, "wavenumbers_cm-1": "47 73 102 108 141 182 188 212 243 260 291 326 351 363 374 442 475 499 551 707 764 872 882 915 950 988 1003 1141 1177 1189 1302 1319 1349 1367 1409 1419 1437 1440 1450 2645 2907 2930 2956 2970 2988 2995 3015 3031", "structure_Å": "Ta1 0.00 0.00 0.99; C2 2.67 -0.90 2.82; H3 2.77 -1.05 3.91; H4 1.55 -0.87 2.64; H5 3.09 0.08 2.55; C6 3.30 -2.04 2.02; C7 4.79 -2.09 2.39; H8 4.91 -2.25 3.48; H9 5.29 -2.91 1.86; H10 5.28 -1.14 2.12; C11 2.61 -3.35 2.44; H12 2.67 -3.50 3.53; H13 1.54 -3.33 2.15; H14 3.10 -4.22 1.96; N15 3.13 -1.81 0.57; N16 -1.52 1.10 0.58; Ta(s) -1.38 -0.02 -1.29; Ta(s) 0.60 2.61 -0.86; Ta(s) 0.61 -2.66 -0.87; N(s) 0.66 0.55 -0.91; Ta(s) 2.69 -0.06 -0.45; N(s) -0.86 -1.63 0.21; Ta(s) 4.03 -2.68 -1.15; Ta(s) -2.51 2.59 -0.49"}}, "run_times": ["a search for a fragment's poses with the learned potential PET-MAD (112 atoms): 1,038 s on 16 vCPUs (AMD EPYC).", "a search for a step's saddles with the learned potential PET-MAD (112 atoms): 1,320 s on 16 vCPUs (AMD EPYC).", "rev-vdW-DF2 search for a saddle and its ends in our DFT code, with the learned potential PET-MAD choosing the steps, 2 runs (112 atoms): 414 to 8,661 s each on 16 vCPUs (AMD EPYC, Intel Xeon).", "rev-vdW-DF2 relaxation of a slab in our DFT code (96 atoms): 72 s on 16 vCPUs (AMD EPYC).", "rev-vdW-DF2 single point on a slab in our DFT code, with a search for lower electronic states, 3 runs (96 to 112 atoms): 88 to 1,482 s each on 16 vCPUs (AMD EPYC, Intel Xeon).", "r²SCAN+rVV10 single point on a slab in our DFT code, with a search for lower electronic states, 2 runs (96 to 112 atoms): 280 to 671 s each on 16 vCPUs (AMD EPYC, Intel Xeon).", "optB88-vdW single point on a slab in our DFT code, with a search for lower electronic states, 2 runs (96 to 112 atoms): 127 to 179 s each on 16 vCPUs (AMD EPYC, Intel Xeon).", "RPBE single point on a slab in our DFT code, with a search for lower electronic states, 2 runs (96 to 112 atoms): 103 to 118 s each on 16 vCPUs (AMD EPYC, Intel Xeon).", "searches for saddles and their ends with a learned potential, and not DFT (112 atoms): 45 s on one shared H100.", "rev-vdW-DF2 force constants of an adsorbate by finite differences in our DFT code, 3 runs (112 atoms): 1,323 to 3,126 s each on 16 vCPUs (Intel Xeon)."]}